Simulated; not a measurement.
{"property": "binding energies and charge levels of a defect pair", "host": "diamond", "formula": "C", "space_group": "Fd-3m", "defect": "Mg on a site of C next to an interstitial H", "symbol": "Mg_C–H_i", "method": "The defects' values and the gaps are calculated by DFT, and not measured. The main ones are the hybrid HSE06's, with r²SCAN's beside them where those were obtained. The program is the DFT code, a plane-wave PAW code, at 420 eV, with one mean-value k-point in each supercell. In every functional the cell is held at r²SCAN's lattice, and the host's sites and the distances between them are r²SCAN's. At each charge r²SCAN relaxed many starts in the small cell (sites, bonds made or broken, spins and random moves), and the best of those in the main cell. HSE06 then relaxed the best few at the charges that might be stable, with further starts where a carrier might settle on one atom. In the main cell the lowest states' energies add r²SCAN's change from that k-point to a 2×2×2 mesh. Charged cells have Kumagai and Oba's correction (Phys. Rev. B 89, 195205), by our own code, with the static permittivity. Band edges are the perfect crystal's in the same functional, a hybrid's from a coarse mesh plus r²SCAN's change to a fine one, and they aren't shifted to the measured gap. As a check of the size, r²SCAN's lowest structures were relaxed again in the large cell. There is no spin–orbit coupling, dispersion term or vibrational energy. Each run's spin is collinear and fixed. Open shells with no net spin were tried only on dangling bonds in a covalent crystal, or where some moments had turned over by themselves. Holes on separate anions were mostly tried only with parallel spins, so their net spin is undecided.", "known_error": "Against 60 measured levels of pairs, most of them in Si and none a deep one in an oxide, this method's HSE06 missed by 0.09 eV on average and by at most 0.42, so close levels or spins may be in the wrong order, and 14 of the 60 came out metastable or at or beyond a band's edge. Against 18 measured binding energies HSE06 missed by 0.21 eV on average and by at most 0.74, nearly always binding too strongly. Other functionals' values weren't checked against measurements. Levels in wide-gap oxides and nitrides are probably less sure, since they move with the share of exact exchange. The large cell moved about 95% of r²SCAN's levels and bindings by 0.09 eV or less, though it tends to move a layered host's further. Searching 61 defects again, with three times the random moves, found a lower state in HSE06 for 5 of them, by 0.2 to 0.5 eV, and at 7 of 183 stable charges.", "definitions": "The two parts are nearest neighbours of their kinds of site, and an interstitial lies beside its partner or on an atom beside it. A binding energy is the separate parts' energy less the pair's, so it's positive where they attract. At a fixed charge the parts share it in the cheapest way that their counted states allow, which may leave a hole (h⁺) or an electron (e⁻) to the crystal. At a given Fermi level each has its own stable charge, and electrons come and go at that level. A neutral defect is the lowest of its neutral state and its charged ones with their carriers given to the crystal, at the band's edge or self-trapped. Each charge has the lowest sites, shape and spin that were found for it, so a level may join states on unlike sites. Levels are thermodynamic. Stable charges, structures and unlabelled values are HSE06's. A level at or just beyond an edge is of a localised state, and may lie inside the real gap, above all where HSE06's is too narrow. Another functional's values are for the same charges, from its own valence band, and may lie outside its own gap. They're left out where no such state was obtained in it, or its lowest isn't counted. A state isn't counted if a carrier has over 30% of its weight spread on the far half of the atoms, so shallow, hydrogen-like levels are missing, and such a donor or acceptor shows as charged across the gap. Nor is one in which the host breaks down at an extreme charge, by joining its anions with more holes than the parts bring or by further atoms leaving their sites, though most that have a milder charge's shape do count, as do most pairs with v_O at +2. Such states weren't searched in full. A state's energy is its cell's less the perfect cell's, with its electrons exchanged at the valence band's top and no reservoir for its atoms. Its nearest atoms are in Å from its middle. An atom's moment is the spin in its share of the cell, which can be a neighbour's dangling bond's. A small v is a vacancy.", "notes_with_values_in_HSE06_unless_they_name_another_method": [], "band_gap_eV": {"HSE06": 5.3, "r2SCAN": 4.36}, "binding_energies": {"at_fixed_charge": [{"reaction": "Mg_C(0) + H_i(+1) → Mg_C–H_i(+1)", "binding_eV": {"HSE06": 3.26, "r2SCAN": 3.22, "r2SCAN_in_the_large_cell": 3.21}}, {"reaction": "Mg_C(0) + H_i(0) → Mg_C–H_i(0)", "binding_eV": {"HSE06": 3.61, "r2SCAN": 3.41, "r2SCAN_in_the_large_cell": 3.4}}, {"reaction": "Mg_C(-1) + H_i(0) → Mg_C–H_i(-1)", "binding_eV": {"HSE06": 3.7, "r2SCAN": 3.44, "r2SCAN_in_the_large_cell": 3.44}}], "by_fermi_level_in_HSE06": [{"fermi_level": "the valence band's top", "reaction": "Mg_C(+1) + H_i(+1) + e⁻ → Mg_C–H_i(+1)", "binding_eV": {"HSE06": 1.95}}, {"fermi_level": "mid-gap", "reaction": "Mg_C(-1) + H_i(0) → Mg_C–H_i(-1)", "binding_eV": {"HSE06": 3.7}}, {"fermi_level": "the conduction band's bottom", "reaction": "Mg_C(-2) + H_i(-1) → Mg_C–H_i(-1) + 2 e⁻", "binding_eV": {"HSE06": -0.06}}], "between_neutral_defects_in_HSE06": {"binding_eV": {"HSE06": 3.61}, "with_their_carriers_in_the_crystal": []}}, "stable_charges_in_HSE06": [1, 0, -1], "charge_transition_levels": [{"transition": "(+1/0)", "above_valence_band_eV": {"HSE06": 1.19, "r2SCAN": 0.77, "r2SCAN_in_the_large_cell": 0.76}, "below_conduction_band_in_HSE06_eV": 4.11}, {"transition": "(0/-1)", "above_valence_band_eV": {"HSE06": 2.01, "r2SCAN": 1.65, "r2SCAN_in_the_large_cell": 1.66}, "below_conduction_band_in_HSE06_eV": 3.3}], "levels_at_or_just_beyond_an_edge_in_HSE06": [{"transition": "(+2/+1)", "above_valence_band_eV": {"HSE06": -0.09, "r2SCAN": -0.49, "r2SCAN_in_the_large_cell": -0.48}, "below_conduction_band_in_HSE06_eV": 5.39}], "parts_alone": {"Mg_C": {"stable_charges_in_HSE06": [1, 0, -1, -2], "charge_transition_levels": [{"transition": "(+1/0)", "above_valence_band_eV": {"HSE06": 1.32, "r2SCAN": 0.88, "r2SCAN_in_the_large_cell": 0.88}, "below_conduction_band_in_HSE06_eV": 3.99}, {"transition": "(0/-1)", "above_valence_band_eV": {"HSE06": 2.1, "r2SCAN": 1.68, "r2SCAN_in_the_large_cell": 1.69}, "below_conduction_band_in_HSE06_eV": 3.2}, {"transition": "(-1/-2)", "above_valence_band_eV": {"HSE06": 2.92, "r2SCAN": 2.5, "r2SCAN_in_the_large_cell": 2.5}, "below_conduction_band_in_HSE06_eV": 2.38}]}, "H_i": {"stable_charges_in_HSE06": [1, 0, -1], "charge_transition_levels": [{"transition": "(+1/0)", "above_valence_band_eV": {"HSE06": 1.54, "r2SCAN": 0.97, "r2SCAN_in_the_large_cell": 0.95}, "below_conduction_band_in_HSE06_eV": 3.77}, {"transition": "(0/-1)", "above_valence_band_eV": {"HSE06": 3.93, "r2SCAN": 3.36, "r2SCAN_in_the_large_cell": 3.34}, "below_conduction_band_in_HSE06_eV": 1.38}]}}, "states": [{"method": "HSE06, with r²SCAN's change to the finer mesh in its energy", "charge": 3, "stable_for_fermi_levels_eV": null, "net_spin_μB": 0, "structure": "One H lies between the sites, with 1 C at 1.01 Å. One Mg lies 0.84 Å from a 4-fold site of C, with 1 H at 1.57 Å and 10 C at 1.85 to 2.58 Å. Those two atoms are 1.57 Å apart.", "energy_eV": {"HSE06": -1675.39}, "of_which_Kumagai_Oba_correction_eV": 2.628}, {"method": "HSE06, with r²SCAN's change to the finer mesh in its energy", "charge": 2, "stable_for_fermi_levels_eV": null, "net_spin_μB": 1, "structure": "One Mg lies 0.86 Å from a 4-fold site of C, with 1 H at 1.57 Å and 10 C at 1.85 to 2.59 Å. One H lies between the sites, with 1 C at 1.03 Å. Those two atoms are 1.57 Å apart. Its largest moments, in μB, are 0.54 on C, 0.51 on C and -0.49 on C. With opposed moments it may be a broken-symmetry stand-in, in which case the true spin state and the gaps to other spins may differ.", "energy_eV": {"HSE06": -1676.994}, "of_which_Kumagai_Oba_correction_eV": 1.308}, {"method": "HSE06, with r²SCAN's change to the finer mesh in its energy", "charge": 1, "stable_for_fermi_levels_eV": [0.0, 1.19], "net_spin_μB": 2, "structure": "One Mg lies 0.87 Å from a 4-fold site of C, with 1 H at 1.59 Å and 10 C at 1.82 to 2.60 Å. One H lies between the sites, with 1 C at 1.01 Å. Those two atoms are 1.59 Å apart. Its largest moments, in μB, are 0.42 on C, 0.40 on C, 0.39 on C and 0.11 on Mg.", "energy_eV": {"HSE06": -1677.085}, "of_which_Kumagai_Oba_correction_eV": 0.363, "nearest_atoms": ["Mg -0.46 0.46 -0.45", "H 0.46 -0.46 0.45", "C 1.04 -1.04 1.05", "C 1.18 1.03 -1.02", "C -1.03 1.04 1.18", "C -1.03 -1.17 -1.03", "C -1.80 1.81 0.10", "C -1.80 -0.10 -1.80", "C 0.10 1.81 -1.80", "C 1.85 -1.85 0.06", "C 0.05 -1.85 1.86", "C 1.85 -0.05 1.85"], "next_state_found": {"method": "HSE06, with r²SCAN's change to the finer mesh in its energy", "higher_by_eV": {"HSE06": 0.11}, "net_spin_μB": 0, "structure": "One Mg lies 0.81 Å from a 4-fold site of C, with 1 H at 1.57 Å and 10 C at 1.82 to 2.54 Å. One H lies between the sites, with 1 C at 1.03 Å. Those two atoms are 1.57 Å apart. Its largest moments, in μB, are 0.55 on C and -0.52 on C. With opposed moments it may be a broken-symmetry stand-in, in which case the true spin state and the gaps to other spins may differ."}}, {"method": "HSE06, with r²SCAN's change to the finer mesh in its energy", "charge": 0, "stable_for_fermi_levels_eV": [1.19, 2.01], "net_spin_μB": 1, "structure": "One H lies between the sites, with 1 C at 1.04 Å. One Mg lies 0.78 Å from a 4-fold site of C, with 1 H at 1.57 Å and 10 C at 1.80 to 2.49 Å. Those two atoms are 1.57 Å apart. Its largest moments, in μB, are 0.31 on C and 0.31 on C.", "energy_eV": {"HSE06": -1675.893}, "of_which_Kumagai_Oba_correction_eV": 0, "nearest_atoms": ["H -0.35 0.35 -0.60", "Mg 0.35 -0.35 0.60", "C -1.06 1.06 -0.90", "C -1.22 -0.99 1.19", "C 0.99 1.22 1.19", "C 0.95 -0.95 -0.99", "C -0.09 1.89 -1.71", "C -1.89 0.09 -1.71", "C -0.14 -1.76 1.95", "C 1.76 0.14 1.95", "C 1.75 -1.75 0.04"]}, {"method": "HSE06, with r²SCAN's change to the finer mesh in its energy", "charge": -1, "stable_for_fermi_levels_eV": [2.01, 5.3], "net_spin_μB": 0, "structure": "One H lies between the sites, with 1 C at 1.03 Å. One Mg lies 0.79 Å from a 4-fold site of C, with 1 H at 1.55 Å and 10 C at 1.78 to 2.50 Å. Those two atoms are 1.55 Å apart.", "energy_eV": {"HSE06": -1673.884}, "of_which_Kumagai_Oba_correction_eV": 0.238, "nearest_atoms": ["H 0.37 -0.37 0.57", "Mg -0.37 0.37 -0.57", "C 1.05 -1.05 0.92", "C 1.20 0.99 -1.14", "C -0.99 -1.20 -1.14", "C -0.97 0.97 1.02", "C 0.08 -1.88 1.73", "C 1.88 -0.08 1.73", "C -1.77 -0.14 -1.92", "C 0.14 1.77 -1.92", "C -1.76 1.76 -0.02"]}, {"method": "HSE06, with r²SCAN's change to the finer mesh in its energy", "charge": -2, "stable_for_fermi_levels_eV": null, "net_spin_μB": 1, "structure": "One H lies between the sites, with 1 C at 1.04 Å. One Mg lies between the sites, with 1 H at 1.68 Å and 9 C at 1.79 to 2.23 Å. A 4-fold site of C is empty, 0.67 Å from the H and 1.01 Å from the Mg. Those two atoms are 1.68 Å apart. Of the host's other atoms, these have drawn apart: C–C from 1.54 to 2.08 Å. Its largest moments, in μB, are 0.37 on C and 0.28 on C.", "energy_eV": {"HSE06": -1667.442}, "of_which_Kumagai_Oba_correction_eV": 1.066}], "search": {"charges_tried": [-3, -2, -1, 0, 1, 2, 3], "r2SCAN_relaxations_in_the_small_cell": 376, "r2SCAN_relaxations_in_the_main_cell": 30, "HSE06_relaxations": 9}, "host_crystal": {"lattice": "relaxed in r²SCAN", "primitive_cell_Å": ["0.0000 1.7800 -1.7800", "-1.7800 -1.7800 0.0000", "0.0000 1.7800 1.7800"], "atoms_Å": ["C -1.3350 0.4450 -1.3350", "C -0.4450 1.3350 1.3350"], "static_permittivity_in_r2SCAN_xx_yy_zz": [5.8, 5.8, 5.8], "supercells": {"small": {"atoms": 96, "nearest_image_Å": 8.7}, "main": {"atoms": 216, "nearest_image_Å": 10.7, "matrix": [[-3, 0, 3], [-3, 0, -3], [-3, -6, -3]], "k_point": [0.23, -0.23, -0.25]}, "large": {"atoms": 512, "nearest_image_Å": 14.2}}}, "run_times": ["search of many r²SCAN relaxations, four at a time, in the small cell, 11 runs (96 to 97 atoms): 333 to 1,065 s each on 16 vCPUs (AMD EPYC).", "r²SCAN relaxation, in the main cell, 31 runs: 29 to 190 s each on 8 vCPUs (AMD EPYC).", "HSE06 band edges, in the primitive cell (2 atoms): 8 s on 32 vCPUs (AMD EPYC).", "r²SCAN band edges, in the primitive cell, 2 runs (2 atoms): 6 to 27 s each on 32 vCPUs (AMD EPYC).", "HSE06 relaxation, in the main cell, 10 runs: 4 to 18 s each on one H100.", "r²SCAN single point, in the main cell on 2×2×2 k-points, 19 runs: 31 to 118 s each on 16 vCPUs (AMD EPYC, Intel Xeon).", "r²SCAN single point, in the main cell, 8 runs: 27 to 64 s each on 8 vCPUs (AMD EPYC, Intel Xeon).", "r²SCAN relaxation, in the large cell: 44 s on 32 vCPUs (AMD EPYC).", "r²SCAN relaxation, in the large cell, 4 runs: 6 to 10 s each on one H100."]}